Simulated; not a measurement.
{"formula": "TaPt3", "space_group": "Pmmn", "property": "Bader charges", "method": {"name": "r²SCAN, with Bader's analysis of the density", "program": "our DFT code", "known_error": "In our tests on over 100 crystals, our DFT code's and VASP's mean charges of an element differed by 0.01 e in the median, and by about 0.3 e at most, in perchlorates, where our DFT code's match a calculation with all the electrons."}, "notes": ["A Bader charge is not an oxidation state: in a salt it's usually smaller, and in an alloy it also counts how the atoms share the space.", "Our own script averages the atoms' charges, and gives any maximum of the density on a bond between two like atoms of a non-metal or metalloid to those atoms.", "Electrons between the atoms, as in an electride, count as an atom's unless the density has a maximum there.", "The values leave out spin–orbit coupling."], "values": {"mean_charges_e": {"Ta": 1.85, "Pt": -0.62}, "mean_basin_volumes_Å3": {"Ta": 11.7, "Pt": 16.9}}, "structure": {"origin_choice": 2, "cell": {"a": 4.583, "b": 5.56, "c": 4.895}, "sites": [["Ta", "2a", 0.25, 0.25, 0.1596], ["Pt", "2b", 0.25, 0.75, 0.158], ["Pt", "4e", 0.25, -0.0001, 0.6657]], "relaxed_in": "r²SCAN", "starting_structure": "a measured one from the Crystallography Open Database"}, "ground_state": {"method": "r²SCAN", "program": "our DFT code", "energy_above_hull_meV_per_atom": 0, "magnetic_order": "none"}, "run_times": {"this_property": ["Our DFT code, r²SCAN single point with Bader charges (8 atoms, 720 k-points): 23 s on 4 vCPUs (AMD EPYC)."]}}